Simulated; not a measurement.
{"formula": "Zr3WN6", "space_group": "Cmc2_1", "property": "lattice thermal conductivity", "of": {"temperature_K": 600}, "method": {"name": "the phonons' Boltzmann equation with three-phonon, four-phonon and isotope scattering, and wave-like tunnelling between branches, on forces from r²SCAN", "program": "The DFT code, phono3py 4.13 and FourPhonon 1.3, with our own scripts for the force constants", "known_error": "In our test of r²SCAN near 300 K on 44 crystals that are bonded in three dimensions, it lay typically 13% above single crystals' measured values and 50% above polycrystals', and one in ten was off by a factor of 2."}, "notes": ["The crystal is taken as perfectly ordered, and any mixing of its elements on one kind of site, as in a solid solution, would usually lower the conductivity, and greatly if their masses differ widely.", "The conductivity is a mean over directions, for the perfect lattice as it is at 0 K, whether or not that survives to this temperature.", "The force constants were fitted to the forces in 70 randomly displaced supercells, with Born charges found by perturbation theory with r²SCAN.", "The strongest bonds set the cubic forces' share, which says little of a loosely held atom.", "The carriers' medians are weighted by the heat that each mode carries, and that of the free path needn't be the product of the other two. These medians follow whichever modes still carry the heat, so more scattering can raise them.", "Branches are counted from the lowest at each wavevector.", "The phonons' mesh has 270 wavevectors, and a listed mode's share of the heat is that of all its equivalent wavevectors together. The modes nearest Γ also stand for the longer waves that the mesh misses, so their shares, and those of the lowest frequencies, depend on the mesh.", "Tunnelling between branches is in the conductivity, and is left out of the shares of the heat and of the medians.", "The grains' walls are taken to scatter every phonon. The values by axis within one grain have the bulk crystal's tunnelling.", "An element's sites are numbered in the order in which the structure lists them.", "Wavevectors q are in the reciprocal axes of the conventional cell.", "The values leave out spin–orbit coupling.", "The remaining notes are on the crystal's structure and ground state.", "The gap in r²SCAN is typically 20 to 30% too narrow, by our tests."], "values": {"conductivity_W_per_m_K": 3.5, "conductivity_by_axis_W_per_m_K": {"a": 3.8, "b": 2.6, "c": 4.1}, "isotopically_pure_conductivity_W_per_m_K": 3.5, "conductivity_in_100_nm_grains_W_per_m_K": 2.8, "conductivity_by_axis_within_one_100_nm_grain_W_per_m_K": {"a": 3.0, "b": 2.2, "c": 3.2}, "frequency_below_which_heat_is_carried_in_100_nm_grains_cm-1": {"50%": 73, "90%": 346}, "percent_of_heat_by_the_lowest_three_branches_in_100_nm_grains": 68, "lattice_thermal_diffusivity_mm2_per_s": 1.2, "isochoric_heat_capacity_MJ_per_m3_K": 3.02, "heat_carriers": {"median_free_path_nm": 18, "median_speed_km_per_s": 3.2, "median_lifetime_ps": 5.0, "percent_of_heat_capacity_that_carries_half_the_heat": 0.62}, "frequency_below_which_heat_is_carried_cm-1": {"50%": 68, "90%": 227}, "percent_of_heat_by_frequency_cm-1": {"0 to 100": 75, "100 to 200": 14, "200 to 300": 3, "300 to 400": 2, "400 to 500": 2, "500 to 600": 2, "over 600": 3}, "percent_of_heat_by_branch": {"1": 19, "2": 32, "3": 24, "4": 5, "5": 2, "6": 1, "7 to 60": 17}, "modes_that_carry_the_most_heat": [{"branch": 3, "at": "q = (1/5, 0, 0)", "equivalent_wavevectors": 2, "frequency_cm-1": 56, "speed_km_per_s": 6.8, "lifetime_ps": 15, "percent_of_heat": 5.2}, {"branch": 3, "at": "q = (0, 0, 1/9)", "equivalent_wavevectors": 2, "frequency_cm-1": 53, "speed_km_per_s": 7.4, "lifetime_ps": 15, "percent_of_heat": 5.0}, {"branch": 2, "at": "q = (1/5, 0, 1/9)", "equivalent_wavevectors": 4, "frequency_cm-1": 45, "speed_km_per_s": 4.3, "lifetime_ps": 19, "percent_of_heat": 4.3}, {"branch": 3, "at": "q = (1/5, 0, 1/9)", "equivalent_wavevectors": 4, "frequency_cm-1": 68, "speed_km_per_s": 5.9, "lifetime_ps": 8.3, "percent_of_heat": 3.6}, {"branch": 2, "at": "q = (1/5, 1/3, 1/9)", "equivalent_wavevectors": 8, "frequency_cm-1": 54, "speed_km_per_s": 3.8, "lifetime_ps": 7.8, "percent_of_heat": 3.0}, {"branch": 1, "at": "q = (1/5, 1/3, 1/9)", "equivalent_wavevectors": 8, "frequency_cm-1": 51, "speed_km_per_s": 3.6, "lifetime_ps": 8.7, "percent_of_heat": 2.9}, {"branch": 2, "at": "q = (0, 1/3, 1/9)", "equivalent_wavevectors": 4, "frequency_cm-1": 49, "speed_km_per_s": 4.0, "lifetime_ps": 11, "percent_of_heat": 2.8}, {"branch": 2, "at": "q = (1/5, 1/3, 0)", "equivalent_wavevectors": 4, "frequency_cm-1": 48, "speed_km_per_s": 3.8, "lifetime_ps": 11, "percent_of_heat": 2.4}], "heat_capacity_weighted_anharmonic_linewidth_percent_of_frequency": 3.7, "cubic_forces_at_classical_thermal_displacements_percent_of_harmonic": 19, "four_phonon_percent_of_heat_carrying_phonons_scattering": 7, "tunnelling_percent_of_conductivity": 19}, "structure": {"cell": {"a": 8.592, "b": 10.934, "c": 5.321}, "sites": [["Zr", "4a", 0, 0.0951, 0], ["Zr", "8b", 0.1953, 0.4041, 0.0538], ["W", "4a", 0, 0.299, 0.5816], ["N", "4a", 0, 0.2875, 0.2274], ["N", "4a", 0, 0.4568, 0.7186], ["N", "8b", 0.1616, 0.019, 0.2777], ["N", "8b", 0.1631, 0.2299, 0.7531]], "relaxed_in": "r²SCAN", "starting_structure": "a calculated one from the Alexandria database"}, "ground_state": {"method": "r²SCAN", "program": "dft", "energy_above_hull_meV_per_atom": 0, "magnetic_order": "none"}, "notes_on_the_results": {"notes": ["The conductivity would be 6% higher without four-phonon scattering, and unchanged in the relaxation-time approximation.", "Our own correction for the longest sound waves, which phono3py's mesh samples poorly, gives 13% of the conductivity.", "Tunnelling isn't calculated again for the mean values without four-phonon scattering, with one isotope of each element and in grains, but is held at 0.66 W/(m K).", "By the fitted force constants, the lowest optical mode at Γ is 89 cm⁻¹, with 45% of its kinetic energy on Zr (38% on Zr2) and 45% on W; and the lowest mode of the waves that double the cell, at q = (1/2, 1/2, 0), is 66 cm⁻¹, moving the atoms mostly along c, with 42% of its kinetic energy on W, 41% on Zr (39% on Zr2) and 17% on N.", "A separate calculation of its harmonic spectrum, by frozen waves, found no imaginary mode at its own wavevectors."]}, "run_times": {"this_property": ["Drawing of randomly displaced supercells: 2 s on 4 vCPUs (Intel Xeon).", "r²SCAN single point, 68 runs: from 9 s (60 atoms, 6 k-points) to 47 s (100 atoms, 2×2×2 k-mesh) on 16 vCPUs (AMD EPYC), summing to 18 min.", "r²SCAN single point, 6 runs (60 atoms, 4 k-points): 16 to 22 s each on 4 vCPUs (AMD EPYC), summing to 2.0 min.", "r²SCAN DFPT permittivity and Born charges with their ground state (20 atoms, 75 k-points, further k-points of its own for the field's response): 26 s on 16 vCPUs (AMD EPYC).", "phono3py and FourPhonon, phonon Boltzmann transport with three-phonon scattering and randomly sampled four-phonon processes, after a fit of force constants to given forces (20 atoms, 270 three-phonon q-points): 5.3 min on 16 vCPUs (AMD EPYC).", "Together these used 6.4 vCPU-hours."]}}